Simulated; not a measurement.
{"material": "CuZn(110) on Pd₂Si(11−21) (Fe₂P structure)", "family": "metal films on silicides and a germanide", "design": {"metal": "CuZn(110)", "substrate": "Pd2Si(11-21)"}, "interface": "CuZn(110) on Pd₂Si(11−21) (Fe₂P structure)", "metal_structure": "caesium chloride", "model": "A clean film on a clean face, at 0 K. It is strained to a common cell with at least six of its atoms to a layer, and never to a smaller one or a multiple of that, even where the two lattices match, so it usually meets the face at many different sites. The work of adhesion is the work to part them, or twice the metal's surface energy if that is less. The contact angle follows from it by the Young–Dupré equation.", "method": "r²SCAN+rVV10 with PAW at 450 eV, in the DFT code. The learned potential PET-MAD searched for the face's reconstruction and the film's placing, and DFT relaxed the lowest that it found, with the ceramic's lower half held and the film's outer layers rigid. There is no dipole correction. Each material's crystal and surface energy, and an insulator's band edges, were calculated once beforehand, and aren't among this design's timed runs.", "check_against_measurements": {"summary": "No measurement of wetting was found for these crystals, so the values are unchecked. On insulating oxides and halides, the same method's changes were 0.73 J/m² off, against 0.84 for predicting none.", "properties": {}}, "warnings": ["To fit the cell, the film is strained by over 7% in one direction, far more than a thick film would hold. The work to part is that strained film's, while the metal's surface energy, which sets the contact angle and caps the work of adhesion, is the unstrained one.", "The film is perfectly ordered, and none of its elements is let gather at a face. Its contact angle is only formal."], "work_of_adhesion_J_per_m2": 2.97, "work_to_part_J_per_m2": 2.97, "work_to_part_before_sides_relax_J_per_m2": 3.22, "work_to_part_by_PET_MAD_J_per_m2": 2.4, "given_back_as_sides_relax_J_per_m2": {"film": 0.14, "ceramic": 0.11}, "contact_angle_degrees": 33, "metal_surface_energy_J_per_m2": 1.61, "ceramic_surface_energy_mean_of_both_faces_J_per_m2": 1.76, "first_layer_above_highest_ceramic_atom_angstrom": 1.8, "first_layer_to_nearest_ceramic_atom": {"Cu–Si": {"least_angstrom": 2.38, "mean_angstrom": 2.61, "film_atoms": 9, "film_atoms_near_the_least": 8, "near_means_within_angstrom": 0.35}, "Cu–Pd": {"least_angstrom": 2.57, "mean_angstrom": 2.67, "film_atoms": 9, "film_atoms_near_the_least": 9, "near_means_within_angstrom": 0.35}, "Zn–Si": {"least_angstrom": 2.51, "mean_angstrom": 2.74, "film_atoms": 9, "film_atoms_near_the_least": 8, "near_means_within_angstrom": 0.35}, "Zn–Pd": {"least_angstrom": 2.54, "mean_angstrom": 2.61, "film_atoms": 9, "film_atoms_near_the_least": 9, "near_means_within_angstrom": 0.35}}, "in_the_top_angstrom_of_a_cell_of_the_bare_face": "3 Si and 6 Pd", "area_angstrom2": 106.2, "film_principal_strains": [0.0848, -0.089], "angle_as_laid_between_film_shortest_in_plane_bond_and_face_shortest_repeat_degrees": 0.0, "k_mesh": [4, 2, 1], "crystals": ["Pd₂Si is indexed in P-62m, with a = 6.460 Å, c = 3.479 Å, as DFT relaxed it. It started from the Crystallography Open Database's entry 9017376, which PET-MAD relaxed first.", "CuZn is indexed in Pm-3m, with a = 2.906 Å, as DFT relaxed it. It started from the Crystallography Open Database's entry 9008814, which PET-MAD relaxed first."], "structure_relaxed_by_PET_MAD": {"cell_angstrom": [[-1.195, 7.239, 0.0], [-14.675, 0.0, 0.0], [0.0, 0.0, 27.126]], "elements": ["Si", "Si", "Pd", "Pd", "Pd", "Pd", "Pd", "Pd", "Pd", "Pd", "Pd", "Pd", "Pd", "Pd", "Si", "Si", "Si", "Si", "Si", "Si", "Pd", "Pd", "Pd", "Pd", "Pd", "Pd", "Pd", "Pd", "Pd", "Pd", "Pd", "Pd", "Si", "Si", "Si", "Si", "Si", "Si", "Pd", "Pd", "Pd", "Pd", "Pd", "Pd", "Pd", "Pd", "Pd", "Pd", "Pd", "Pd", "Si", "Si", "Si", "Si", "Si", "Si", "Pd", "Pd", "Pd", "Pd", "Pd", "Pd", "Pd", "Pd", "Pd", "Pd", "Pd", "Pd", "Si", "Si", "Si", "Si", "Zn", "Zn", "Zn", "Zn", "Zn", "Zn", "Zn", "Zn", "Zn", "Cu", "Cu", "Cu", "Cu", "Cu", "Cu", "Cu", "Cu", "Cu", "Zn", "Zn", "Zn", "Zn", "Zn", "Zn", "Zn", "Zn", "Zn", "Cu", "Cu", "Cu", "Cu", "Cu", "Cu", "Cu", "Cu", "Cu", "Zn", "Zn", "Zn", "Zn", "Zn", "Zn", "Zn", "Zn", "Zn", "Cu", "Cu", "Cu", "Cu", "Cu", "Cu", "Cu", "Cu", "Cu", "Zn", "Zn", "Zn", "Zn", "Zn", "Zn", "Zn", "Zn", "Zn", "Cu", "Cu", "Cu", "Cu", "Cu", "Cu", "Cu", "Cu", "Cu"], "positions_angstrom": [[-2.716, 5.429, 5.525], [-10.053, 5.429, 5.525], [-1.208, 7.215, 5.5], [-8.545, 7.215, 5.5], [-5.595, 2.074, 5.972], [-12.932, 2.074, 5.972], [-5.034, 4.941, 5.963], [-12.371, 4.941, 5.963], [-2.824, 3.063, 5.966], [-10.161, 3.063, 5.966], [-2.591, 0.247, 6.527], [-9.928, 0.247, 6.527], [-7.85, 4.726, 6.533], [-15.187, 4.726, 6.533], [-0.731, 2.037, 6.469], [-8.068, 2.037, 6.469], [-6.381, 6.849, 6.421], [-13.719, 6.849, 6.421], [-4.485, 3.353, 7.716], [-11.822, 3.353, 7.716], [-2.925, 5.198, 7.933], [-10.262, 5.198, 7.933], [-7.305, 0.107, 8.315], [-14.642, 0.107, 8.315], [-6.812, 2.895, 8.343], [-14.149, 2.895, 8.343], [-4.584, 0.98, 8.31], [-11.921, 0.98, 8.31], [-2.254, 2.586, 8.727], [-9.591, 2.586, 8.727], [-5.613, 5.437, 8.727], [-12.95, 5.437, 8.727], [-3.669, 7.206, 8.978], [-11.006, 7.206, 8.978], [-0.825, 4.793, 8.978], [-8.162, 4.793, 8.978], [-6.174, 1.394, 10.177], [-13.502, 1.4, 10.179], [-4.583, 3.235, 10.261], [-11.905, 3.24, 10.237], [-2.795, 5.336, 10.733], [-10.095, 5.308, 10.753], [-1.155, 0.928, 10.719], [-8.503, 0.905, 10.74], [-7.448, 6.274, 10.697], [-14.787, 6.271, 10.695], [-7.325, 3.476, 11.081], [-14.622, 3.476, 11.089], [-3.948, 0.574, 11.109], [-11.292, 0.581, 11.099], [-5.303, 5.261, 11.323], [-12.63, 5.267, 11.306], [-2.455, 2.889, 11.344], [-9.79, 2.873, 11.361], [-1.738, 6.627, 12.534], [-9.067, 6.615, 12.592], [-6.364, 1.361, 12.747], [-13.703, 1.335, 12.772], [-4.347, 3.303, 13.213], [-11.687, 3.267, 13.149], [-3.988, 6.067, 13.217], [-11.335, 6.062, 13.196], [-1.687, 4.265, 13.226], [-9.039, 4.257, 13.3], [-6.78, 5.997, 13.336], [-14.124, 5.961, 13.348], [-1.858, 1.452, 13.345], [-9.148, 1.436, 13.397], [-6.758, 3.594, 13.547], [-14.098, 3.557, 13.574], [-4.168, 0.885, 13.592], [-11.488, 0.852, 13.568], [-17.493, 4.851, 15.465], [-18.702, 7.203, 15.574], [-22.367, 5.02, 15.578], [-21.438, 9.681, 15.492], [-23.677, 7.339, 15.249], [-27.174, 4.963, 15.323], [-26.306, 9.892, 15.396], [-28.713, 7.23, 15.596], [-16.565, 9.484, 15.504], [-14.978, 4.767, 15.591], [-16.317, 6.974, 14.9], [-19.93, 4.912, 15.376], [-19.014, 9.654, 15.51], [-21.201, 7.264, 15.572], [-24.789, 5.108, 15.592], [-23.867, 9.81, 15.515], [-26.175, 7.352, 15.545], [-28.799, 9.729, 15.477], [-15.922, 6.098, 17.458], [-17.703, 8.448, 17.576], [-20.762, 6.011, 17.608], [-20.093, 10.891, 17.494], [-22.582, 8.46, 17.488], [-25.69, 6.112, 17.625], [-24.991, 10.943, 17.524], [-27.468, 8.484, 17.497], [-29.858, 10.847, 17.551], [-17.642, 10.903, 17.479], [-18.333, 6.02, 17.663], [-22.55, 10.889, 17.511], [-20.133, 8.434, 17.512], [-23.248, 6.124, 17.572], [-27.44, 10.958, 17.453], [-25.005, 8.492, 17.475], [-28.13, 6.004, 17.618], [-15.233, 8.426, 17.479], [-17.299, 4.853, 19.57], [-19.328, 7.266, 19.57], [-22.19, 4.853, 19.57], [-21.356, 9.679, 19.57], [-24.219, 7.266, 19.57], [-27.082, 4.853, 19.57], [-26.248, 9.679, 19.57], [-29.111, 7.266, 19.57], [-16.465, 9.679, 19.57], [-14.853, 4.853, 19.57], [-16.882, 7.266, 19.57], [-19.744, 4.853, 19.57], [-18.91, 9.679, 19.57], [-21.773, 7.266, 19.57], [-24.636, 4.853, 19.57], [-23.802, 9.679, 19.57], [-26.665, 7.266, 19.57], [-28.694, 9.679, 19.57], [-15.867, 6.059, 21.625], [-17.896, 8.472, 21.625], [-20.759, 6.059, 21.625], [-19.925, 10.886, 21.625], [-22.788, 8.472, 21.625], [-25.65, 6.059, 21.625], [-24.816, 10.886, 21.625], [-27.679, 8.472, 21.625], [-29.708, 10.886, 21.625], [-17.479, 10.886, 21.626], [-18.313, 6.059, 21.626], [-22.371, 10.886, 21.626], [-20.342, 8.472, 21.626], [-23.205, 6.059, 21.626], [-27.262, 10.886, 21.626], [-25.233, 8.472, 21.626], [-28.096, 6.059, 21.626], [-15.45, 8.472, 21.626]]}, "structure_relaxed_by_DFT": {"cell_angstrom": [[-1.195, 7.239, 0.0], [-14.675, 0.0, 0.0], [0.0, 0.0, 27.126]], "elements": ["Si", "Si", "Pd", "Pd", "Pd", "Pd", "Pd", "Pd", "Pd", "Pd", "Pd", "Pd", "Pd", "Pd", "Si", "Si", "Si", "Si", "Si", "Si", "Pd", "Pd", "Pd", "Pd", "Pd", "Pd", "Pd", "Pd", "Pd", "Pd", "Pd", "Pd", "Si", "Si", "Si", "Si", "Si", "Si", "Pd", "Pd", "Pd", "Pd", "Pd", "Pd", "Pd", "Pd", "Pd", "Pd", "Pd", "Pd", "Si", "Si", "Si", "Si", "Si", "Si", "Pd", "Pd", "Pd", "Pd", "Pd", "Pd", "Pd", "Pd", "Pd", "Pd", "Pd", "Pd", "Si", "Si", "Si", "Si", "Zn", "Zn", "Zn", "Zn", "Zn", "Zn", "Zn", "Zn", "Zn", "Cu", "Cu", "Cu", "Cu", "Cu", "Cu", "Cu", "Cu", "Cu", "Zn", "Zn", "Zn", "Zn", "Zn", "Zn", "Zn", "Zn", "Zn", "Cu", "Cu", "Cu", "Cu", "Cu", "Cu", "Cu", "Cu", "Cu", "Zn", "Zn", "Zn", "Zn", "Zn", "Zn", "Zn", "Zn", "Zn", "Cu", "Cu", "Cu", "Cu", "Cu", "Cu", "Cu", "Cu", "Cu", "Zn", "Zn", "Zn", "Zn", "Zn", "Zn", "Zn", "Zn", "Zn", "Cu", "Cu", "Cu", "Cu", "Cu", "Cu", "Cu", "Cu", "Cu"], "positions_angstrom": [[-2.716, 5.429, 5.525], [-10.053, 5.429, 5.525], [-1.208, 7.215, 5.5], [-8.545, 7.215, 5.5], [-5.595, 2.074, 5.972], [-12.932, 2.074, 5.972], [-5.034, 4.941, 5.963], [-12.371, 4.941, 5.963], [-2.824, 3.063, 5.966], [-10.161, 3.063, 5.966], [-2.591, 0.247, 6.527], [-9.928, 0.247, 6.527], [-7.85, 4.726, 6.533], [-15.187, 4.726, 6.533], [-0.731, 2.037, 6.469], [-8.068, 2.037, 6.469], [-6.381, 6.849, 6.421], [-13.719, 6.849, 6.421], [-4.485, 3.353, 7.716], [-11.822, 3.353, 7.716], [-2.925, 5.198, 7.933], [-10.262, 5.198, 7.933], [-7.305, 0.107, 8.315], [-14.642, 0.107, 8.315], [-6.812, 2.895, 8.343], [-14.149, 2.895, 8.343], [-4.584, 0.98, 8.31], [-11.921, 0.98, 8.31], [-2.254, 2.586, 8.727], [-9.591, 2.586, 8.727], [-5.613, 5.437, 8.727], [-12.95, 5.437, 8.727], [-3.669, 7.206, 8.978], [-11.006, 7.206, 8.978], [-0.825, 4.793, 8.978], [-8.162, 4.793, 8.978], [-6.172, 1.4, 10.165], [-13.496, 1.4, 10.171], [-4.58, 3.247, 10.236], [-11.902, 3.248, 10.216], [-2.784, 5.339, 10.732], [-10.084, 5.309, 10.747], [-1.146, 0.934, 10.711], [-8.497, 0.915, 10.727], [-7.441, 6.285, 10.686], [-14.781, 6.278, 10.692], [-7.318, 3.481, 11.071], [-14.618, 3.478, 11.069], [-3.95, 0.588, 11.118], [-11.293, 0.587, 11.112], [-5.299, 5.276, 11.276], [-12.626, 5.27, 11.272], [-2.455, 2.886, 11.311], [-9.79, 2.871, 11.328], [-1.757, 6.646, 12.522], [-9.086, 6.631, 12.566], [-6.381, 1.36, 12.716], [-13.725, 1.353, 12.761], [-4.308, 3.279, 13.162], [-11.659, 3.27, 13.097], [-4.005, 6.065, 13.187], [-11.35, 6.074, 13.168], [-1.657, 4.274, 13.174], [-9.019, 4.268, 13.249], [-6.791, 5.995, 13.307], [-14.133, 5.982, 13.329], [-1.905, 1.456, 13.314], [-9.19, 1.445, 13.365], [-6.726, 3.604, 13.511], [-14.057, 3.594, 13.532], [-4.204, 0.871, 13.602], [-11.518, 0.865, 13.581], [-17.501, 4.808, 15.388], [-18.778, 7.162, 15.536], [-22.371, 4.992, 15.516], [-21.432, 9.664, 15.426], [-23.758, 7.312, 15.211], [-27.177, 4.904, 15.268], [-26.297, 9.882, 15.353], [-28.779, 7.19, 15.569], [-16.566, 9.513, 15.424], [-14.989, 4.77, 15.527], [-16.385, 6.967, 14.881], [-19.937, 4.876, 15.314], [-19.017, 9.626, 15.479], [-21.286, 7.252, 15.542], [-24.794, 5.08, 15.509], [-23.86, 9.796, 15.447], [-26.243, 7.321, 15.521], [-28.784, 9.654, 15.375], [-15.875, 6.081, 17.399], [-17.739, 8.434, 17.482], [-20.717, 5.988, 17.52], [-20.069, 10.886, 17.414], [-22.628, 8.474, 17.417], [-25.637, 6.094, 17.552], [-24.958, 10.95, 17.45], [-27.52, 8.472, 17.432], [-29.827, 10.841, 17.445], [-17.615, 10.884, 17.42], [-18.29, 6.003, 17.58], [-22.519, 10.883, 17.427], [-20.178, 8.431, 17.454], [-23.198, 6.13, 17.483], [-27.413, 10.944, 17.371], [-25.048, 8.505, 17.396], [-28.065, 5.967, 17.524], [-15.288, 8.438, 17.413], [-17.285, 4.843, 19.468], [-19.314, 7.256, 19.468], [-22.177, 4.843, 19.468], [-21.343, 9.669, 19.468], [-24.206, 7.256, 19.468], [-27.068, 4.843, 19.468], [-26.234, 9.669, 19.468], [-29.097, 7.256, 19.468], [-16.451, 9.669, 19.468], [-14.839, 4.843, 19.468], [-16.868, 7.256, 19.468], [-19.731, 4.843, 19.468], [-18.897, 9.669, 19.468], [-21.76, 7.256, 19.468], [-24.622, 4.843, 19.468], [-23.788, 9.669, 19.468], [-26.651, 7.256, 19.468], [-28.68, 9.669, 19.468], [-15.854, 6.049, 21.523], [-17.883, 8.463, 21.523], [-20.745, 6.049, 21.523], [-19.911, 10.876, 21.523], [-22.774, 8.463, 21.523], [-25.637, 6.049, 21.523], [-24.803, 10.876, 21.523], [-27.666, 8.463, 21.523], [-29.694, 10.876, 21.523], [-17.466, 10.876, 21.523], [-18.3, 6.049, 21.523], [-22.357, 10.876, 21.523], [-20.328, 8.462, 21.523], [-23.191, 6.049, 21.523], [-27.249, 10.876, 21.523], [-25.22, 8.462, 21.523], [-28.083, 6.049, 21.523], [-15.437, 8.462, 21.523]]}, "run_times": ["search of a film's placings with PET-MAD (144 atoms): 172 s on 16 vCPUs (AMD EPYC).", "r²SCAN+rVV10 relaxation of a slab, 5 runs (72 to 144 atoms): 76 to 1,001 s each on 16 vCPUs (AMD EPYC, Intel Xeon)."]}